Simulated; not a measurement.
{"formula": "VCo3Al2", "space_group": "P4/mmm", "property": "relaxed structure and formation energy", "method": {"name": "r²SCAN", "program": "dft", "known_error": "On magnetic metals in our tests, it missed measured formation enthalpies by 0.08 eV per atom and volumes by 2% on average. Its competing phases and elements may have used any of our builds. Put on one zero, their energies agreed within 0.13 meV per atom in nine of ten, but about one magnetic run in fifty ended in another state."}, "notes": ["A learned potential took the relaxation's first steps, and DFT finished it. No distortion of lower symmetry was looked for, except any that an order of spins or orbitals brings, so the crystal may be unstable against one.", "The hull is built from a list of measured and predicted phases of these elements, in the same method. Most of those were relaxed by a learned potential and then loosely by DFT, which in a few left the potential's cell as it was.", "In our tests the cohesive energies of 22 transition metals missed by 0.4 eV per atom on average, and a compound carries its elements' errors in proportion.", "The states at the Fermi level are averaged over about 0.1 eV.", "A label such as Co1 counts that element's sites, in the structure's order.", "The formation energy is relative to bcc V, ferromagnetic fcc Co (lower in r²SCAN than its usual form) and fcc Al.", "Our list of phases has no other structure of this formula, so none was compared.", "r²SCAN puts the magnetic metals Cr, Fe and Co too low in energy beside many of their compounds, so one that has been made can seem unstable, most of all where that element is among its competing phases. In our tests, the formation energies of CoSb, Co₂P, Zr₂Co, HfCo₂, FeGe, FeSi and Cr₃Si lay about 0.1 to 0.2 eV per atom above measured ones, but those of Pt's alloys with Cr or Fe (CrPt₃, FePt, FePt₃ and Fe₃Pt) lay about as far below.", "r²SCAN can give a metal moments that are too large, or that the real one lacks, and can choose the wrong order."], "caution": "Some of these results are doubtful; see the notes after them.", "values": {"formation_energy_eV_per_atom": -0.413, "energy_above_hull_meV_per_atom": 59, "cohesive_energy_eV_per_atom": 4.75, "band_gap_eV": 0.0, "states_at_fermi_level_per_eV_per_atom": 0.4, "unenhanced_sommerfeld_coefficient_mJ_per_K2_per_mol_of_atoms": 0.95, "density_g_per_cm3": 6.65, "volume_Å3_per_atom": 11.72, "magnetic_order": "antiferromagnetic", "kind_of_order_is_decided_in_this_method": true, "net_moment_μB_per_formula_unit": 0.0, "dimensions_of_bonding": 3, "is_polar": false, "nearest_neighbours_Å": {"V–Co": 2.45, "Co–Al": 2.46}, "neighbours": {"V": "8 Co at 2.45 Å, 4 V at 2.85 Å and 2 Al at 2.91 Å", "Co1": "8 Al at 2.46 Å and 6 Co (4 at 2.85 and 2 at 2.93 Å)", "Co2": "4 V at 2.45 Å, 4 Al at 2.52 Å and 6 Co (1 at 2.79, 4 at 2.85 and 1 at 2.93 Å)", "Al": "8 Co (4 at 2.46 and 4 at 2.52 Å), 5 Al (1 at 2.83 and 4 at 2.85 Å) and 1 V at 2.91 Å"}, "lowest_mixture_of_other_formulas": [{"formula": "Co2VAl", "space_group": "Fm-3m", "share_of_atoms": 0.667, "formation_energy_eV_per_atom": -0.439, "structure_is_from": "the Materials Project"}, {"formula": "CoAl", "space_group": "Pm-3m", "share_of_atoms": 0.333, "formation_energy_eV_per_atom": -0.537, "structure_is_from": "the Materials Project"}], "energy_above_that_mixture_meV_per_atom": 59}, "structure": {"cell": {"a": 2.851, "c": 8.646}, "sites": [["V", "1a", 0, 0, 0], ["Co", "1d", 0.5, 0.5, 0.5], ["Co", "2h", 0.5, 0.5, 0.1615], ["Al", "2g", 0, 0, 0.3366]], "relaxed_in": "r²SCAN", "before_relaxation": {"source": "a calculated one from the Alexandria database", "space_group": "P4/mmm", "cell": {"a": 2.854, "c": 8.714}, "sites": [["V", "1a", 0, 0, 0], ["Co", "1d", 0.5, 0.5, 0.5], ["Co", "2h", 0.5, 0.5, 0.1637], ["Al", "2g", 0, 0, 0.3357]]}}, "notes_on_the_results": {"notes": ["In its magnetic order, a distortion strains the crystal by up to 1.2%, which is averaged out in the structure that is given."]}, "run_times": {"relaxation_and_ground_state": ["The learned potential PET-OMat, first guess at the structure, which DFT may not use (6 atoms): 8 s on 4 vCPUs (Intel Xeon).", "r²SCAN single point, 22 runs: from 7 s (6 atoms, 432 k-points, light settings) to 61 s (12 atoms, 256 k-points, spin-polarised, light settings) on 4 vCPUs (Intel Xeon), summing to 9.4 min.", "r²SCAN single point, 2 runs (12 atoms, 576 k-points, spin-polarised): 9 to 27 s each on 16 vCPUs.", "r²SCAN relaxation, 2 runs (6 atoms, 486 k-points, spin-polarised): 28 s (5 steps) and 29 s (7 steps) on 4 vCPUs (Intel Xeon).", "r²SCAN relaxation, 2 runs (12 atoms, spin-polarised, 6 steps): 14 s (320 k-points) and 15 s (270 k-points) on 16 vCPUs (AMD EPYC).", "r²SCAN single point with band energies (12 atoms, 576 k-points, bands at 270 k-points, spin-polarised): 34 s on 16 vCPUs (Intel Xeon).", "Together these used 68 vCPU-minutes."]}}